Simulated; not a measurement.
{"series": "Selective deposition: each precursor on dried amorphous SiO₂, with strained, exposed Si and 1.4 free OH per nm²", "what_changes": "the precursor", "about": "These values are gathered from the members' own records, and the series may have further members that aren't given here. A pair of members is compared in the methods that have both. The methods disagree on it if two put it in opposite orders, each by more than any stated margin, and it's otherwise too close to tell if one is within that margin. Signs are counted likewise. A percentage is null where the mean size is within the margin. Agreement between methods doesn't show that they're right.", "quantities": [{"quantity": "the whole molecule's adsorption energy, in eV", "methods_and_checks": ["Plane-wave PAW DFT on slabs in the DFT code. Learned potentials proposed the structures, r²SCAN+rVV10 converged them, and any other method is a single point on those. Energies have no zero-point terms. The fastest of the searched reactions is taken for each member, by transition-state theory at 250 °C and 10 Pa, so its sort can change along the series. No rate can exceed the gas's collisions with a site. A star marks what is bound to the surface, and an amorphous face is one small patch, whose sites may not be typical. A product can fall back until its by-product leaves, or until a further step uses it up, which is assumed to take a second. An H atom that splits off an arriving molecule on a metal is assumed not to return. This method's transition states missed our check against measurements: r²SCAN+rVV10 put 18 of 19, mostly of small molecules on silicon and metals, lower against the gas than experiments do, and was off by 0.38 eV on average (76% of their mean size, or 3.7 decades in a rate at 250 °C), and rev-vdW-DF2 by 0.30 eV (59%). A second check judged r²SCAN+rVV10's mean errors by pass marks that we fixed beforehand. Its measurements are mostly of small molecules, and its desorptions mostly of weakly bound ones, near 200 K. The 55 free-energy barriers to desorption from metals were 22% off, mostly too high, which passes, but is no better than guessing one value for all (rev-vdW-DF2 was 30% off, mostly too low, and misses). Without Au and Ag r²SCAN+rVV10's error is 32%, which would miss. The 31 on bare oxides and graphite were 18% off, which passes (rev-vdW-DF2 was 29% off, and misses). The 20 prefactors of desorption were 1.5 decades off, mostly too high, which only just passes, but is no better than guessing one value for all. The 16 free-energy barriers to a first reaction on metals were 26% off, mostly too low, which misses (rev-vdW-DF2 was 26% off, mostly too low, and misses). The 14 free-energy barriers to a layer's decomposition on metals were 51% off, mostly too high, which misses, and is no better than guessing one value for all (rev-vdW-DF2 was 50% off, and misses). The worst was four times too high, in a perfect layer that left its fragments no free site, and 3 more layers gave no value. The 10 chances that a precursor reacts at a collision were 4.2 decades off, too high in 8, which misses, and is no better than guessing one value for all (rev-vdW-DF2 was 4.0 decades off, too high in 8, and misses). About half of those references are our estimates from the dose that saturates a face, whereas the calculation is for its best site. The 12 chances that H₂ or CH₄ reacts at a collision with a metal were 1.6 decades off, too high in 12, which passes (rev-vdW-DF2 was 1.0 decades off, too high in 10, and passes). The 43 full layers' densities were 27% off, which misses. On metals the outcome was right for 42 of 43 molecules that react on heating, and 18 of 27 that leave whole, which misses. Another 5 of its slowest cases hadn't ended. No rate was checked for a precursor of Mo, Ru or Hf, on a native oxide, or for any precursor on a layer. These are calculated steps on ideal slabs, and no forecast of whether or where a film grows, even where the methods agree. A rule that we built on such steps called 22 of 50 published cases of selective deposition rightly (44%), where always saying “no selectivity” gets 25."], "members": [{"member": "AsH₃ [arsine]", "r²SCAN+rVV10": -0.4, "rev-vdW-DF2": -0.36, "optB88-vdW": -0.42, "HSE06-D3(BJ)": -0.51, "ωB97M-V": -0.36}, {"member": "BCl₃ [boron trichloride]", "r²SCAN+rVV10": -0.6, "rev-vdW-DF2": -0.46, "optB88-vdW": -0.6, "HSE06-D3(BJ)": -0.66, "ωB97M-V": -0.67}, {"member": "B₂H₆ [diborane]", "r²SCAN+rVV10": -0.38, "rev-vdW-DF2": -0.39, "optB88-vdW": -0.52, "HSE06-D3(BJ)": -0.45, "ωB97M-V": -0.41}, {"member": "GeCl₄ [germanium tetrachloride]", "r²SCAN+rVV10": -0.57, "rev-vdW-DF2": -0.49, "optB88-vdW": -0.74, "HSE06-D3(BJ)": -0.72, "ωB97M-V": -0.63}, {"member": "GeH₄ [germane]", "r²SCAN+rVV10": -0.31, "rev-vdW-DF2": -0.28, "optB88-vdW": -0.42, "HSE06-D3(BJ)": -0.41, "ωB97M-V": -0.35}, {"member": "Ge₂H₆ [digermane]", "r²SCAN+rVV10": -0.52, "rev-vdW-DF2": -0.47, "optB88-vdW": -0.68, "HSE06-D3(BJ)": -0.69, "ωB97M-V": -0.59}, {"member": "Hf(MeCp)₂Me(OMe) [methoxo(methyl)bis(methylcyclopentadienyl)hafnium]", "rev-vdW-DF2": -1.83, "optB88-vdW": -2.27, "HSE06-D3(BJ)": -2.24, "ωB97M-V": -2.4}, {"member": "Hf(NEtMe)₄ [tetrakis(ethylmethylamido)hafnium]", "rev-vdW-DF2": -3.34, "optB88-vdW": -3.74, "HSE06-D3(BJ)": -3.75, "ωB97M-V": -3.89}, {"member": "HfCl₄ [hafnium tetrachloride]", "r²SCAN+rVV10": -1.23, "rev-vdW-DF2": -1.0, "optB88-vdW": -1.25, "HSE06-D3(BJ)": -1.35, "ωB97M-V": -1.3}, {"member": "Mo(CO)₆ [hexacarbonylmolybdenum]", "r²SCAN+rVV10": -0.67, "rev-vdW-DF2": -0.52, "optB88-vdW": -0.83, "HSE06-D3(BJ)": -0.78, "ωB97M-V": -0.71}, {"member": "Mo(PhEt)₂ [bis(ethylbenzene)molybdenum]", "rev-vdW-DF2": -0.97, "optB88-vdW": -1.37, "HSE06-D3(BJ)": -1.13}, {"member": "MoCl₅ [molybdenum pentachloride]", "rev-vdW-DF2": -0.77, "optB88-vdW": -1.01, "HSE06-D3(BJ)": -1.08}, {"member": "MoOCl₄ [tetrachlorooxomolybdenum]", "note": "D3's coefficients for Mo switch near these structures, by a step of about 0.08 eV for each such atom, so HSE06-D3(BJ)'s values are less sure.", "rev-vdW-DF2": -0.71}, {"member": "PCl₃ [phosphorus trichloride]", "r²SCAN+rVV10": -0.6, "rev-vdW-DF2": -0.53, "optB88-vdW": -0.76, "HSE06-D3(BJ)": -0.73, "ωB97M-V": -0.66}, {"member": "PH₂(tBu) [(tert-butyl)phosphine]", "rev-vdW-DF2": -1.18, "optB88-vdW": -1.36, "HSE06-D3(BJ)": -1.37, "ωB97M-V": -1.2}, {"member": "PH₃ [phosphine]", "rev-vdW-DF2": -0.61, "optB88-vdW": -0.68, "HSE06-D3(BJ)": -0.72, "ωB97M-V": -0.55}, {"member": "Ru(PhEt)(Et-chd) [(1-ethyl-1,4-cyclohexadiene)(ethylbenzene)ruthenium]", "note": "The lowest pose, at -1.14 eV in r²SCAN+rVV10, has one of the molecule's own bonds open. It isn't taken as the bound molecule, as a reaction's path opens such a bond on its way. That can be easy, and a molecule that settles in that pose is held more firmly, and may face higher barriers, than is given. ", "r²SCAN+rVV10": -1.0, "optB88-vdW": -1.23, "HSE06-D3(BJ)": -1.12, "ωB97M-V": -1.12}, {"member": "Ru(tmm)(CO)₃ [tricarbonyl(trimethylenemethane)ruthenium]", "r²SCAN+rVV10": -0.71, "rev-vdW-DF2": -0.55, "optB88-vdW": -0.89, "HSE06-D3(BJ)": -0.77, "ωB97M-V": -0.75}, {"member": "RuCp₂ [bis(cyclopentadienyl)ruthenium]", "r²SCAN+rVV10": -0.85, "rev-vdW-DF2": -0.73, "HSE06-D3(BJ)": -0.89, "ωB97M-V": -0.85}, {"member": "RuO₄ [ruthenium tetroxide]", "rev-vdW-DF2": -0.64, "optB88-vdW": -0.8, "HSE06-D3(BJ)": -0.73}, {"member": "SiCl₄ [silicon tetrachloride]", "r²SCAN+rVV10": -0.56, "rev-vdW-DF2": -0.48, "optB88-vdW": -0.73, "HSE06-D3(BJ)": -0.71, "ωB97M-V": -0.62}, {"member": "SiHCl₃ [trichlorosilane]", "r²SCAN+rVV10": -0.57, "rev-vdW-DF2": -0.51, "optB88-vdW": -0.74, "HSE06-D3(BJ)": -0.72, "ωB97M-V": -0.63}, {"member": "SiH₃Cl [chlorosilane]", "r²SCAN+rVV10": -0.49, "rev-vdW-DF2": -0.43, "optB88-vdW": -0.56, "HSE06-D3(BJ)": -0.55, "ωB97M-V": -0.54}, {"member": "SiH₃Me [methylsilane]", "r²SCAN+rVV10": -0.41, "rev-vdW-DF2": -0.38, "optB88-vdW": -0.55, "HSE06-D3(BJ)": -0.52, "ωB97M-V": -0.46}, {"member": "SiH₄ [silane]", "r²SCAN+rVV10": -0.31, "rev-vdW-DF2": -0.3, "optB88-vdW": -0.43, "HSE06-D3(BJ)": -0.4, "ωB97M-V": -0.34}, {"member": "Si₂H₆ [disilane]", "note": "The search for poses also met a reacted state (Si₂H₆ → SiH₃* + SiH₃*) at about -1.9 eV in r²SCAN+rVV10, below the bound molecule and every product on the surface that is given. No path to it is given, so the molecule may be held more firmly than these values and rates suggest.", "r²SCAN+rVV10": -0.5, "rev-vdW-DF2": -0.48, "optB88-vdW": -0.68, "HSE06-D3(BJ)": -0.66, "ωB97M-V": -0.58}, {"member": "Si₃H₈ [trisilane]", "r²SCAN+rVV10": -0.57, "rev-vdW-DF2": -0.52, "optB88-vdW": -0.78, "HSE06-D3(BJ)": -0.75, "ωB97M-V": -0.66}, {"member": "SnCl₄ [tin tetrachloride]", "r²SCAN+rVV10": -0.89, "rev-vdW-DF2": -0.7, "HSE06-D3(BJ)": -0.97, "ωB97M-V": -0.91}]}, {"quantity": "the energy of the fastest reaction's top, from the reactants, in eV", "methods_and_checks": ["Plane-wave PAW DFT on slabs in the DFT code. Learned potentials proposed the structures, r²SCAN+rVV10 converged them, and any other method is a single point on those. Energies have no zero-point terms. The fastest of the searched reactions is taken for each member, by transition-state theory at 250 °C and 10 Pa, so its sort can change along the series. No rate can exceed the gas's collisions with a site. A star marks what is bound to the surface, and an amorphous face is one small patch, whose sites may not be typical. A product can fall back until its by-product leaves, or until a further step uses it up, which is assumed to take a second. An H atom that splits off an arriving molecule on a metal is assumed not to return. This method's transition states missed our check against measurements: r²SCAN+rVV10 put 18 of 19, mostly of small molecules on silicon and metals, lower against the gas than experiments do, and was off by 0.38 eV on average (76% of their mean size, or 3.7 decades in a rate at 250 °C), and rev-vdW-DF2 by 0.30 eV (59%). A second check judged r²SCAN+rVV10's mean errors by pass marks that we fixed beforehand. Its measurements are mostly of small molecules, and its desorptions mostly of weakly bound ones, near 200 K. The 55 free-energy barriers to desorption from metals were 22% off, mostly too high, which passes, but is no better than guessing one value for all (rev-vdW-DF2 was 30% off, mostly too low, and misses). Without Au and Ag r²SCAN+rVV10's error is 32%, which would miss. The 31 on bare oxides and graphite were 18% off, which passes (rev-vdW-DF2 was 29% off, and misses). The 20 prefactors of desorption were 1.5 decades off, mostly too high, which only just passes, but is no better than guessing one value for all. The 16 free-energy barriers to a first reaction on metals were 26% off, mostly too low, which misses (rev-vdW-DF2 was 26% off, mostly too low, and misses). The 14 free-energy barriers to a layer's decomposition on metals were 51% off, mostly too high, which misses, and is no better than guessing one value for all (rev-vdW-DF2 was 50% off, and misses). The worst was four times too high, in a perfect layer that left its fragments no free site, and 3 more layers gave no value. The 10 chances that a precursor reacts at a collision were 4.2 decades off, too high in 8, which misses, and is no better than guessing one value for all (rev-vdW-DF2 was 4.0 decades off, too high in 8, and misses). About half of those references are our estimates from the dose that saturates a face, whereas the calculation is for its best site. The 12 chances that H₂ or CH₄ reacts at a collision with a metal were 1.6 decades off, too high in 12, which passes (rev-vdW-DF2 was 1.0 decades off, too high in 10, and passes). The 43 full layers' densities were 27% off, which misses. On metals the outcome was right for 42 of 43 molecules that react on heating, and 18 of 27 that leave whole, which misses. Another 5 of its slowest cases hadn't ended. No rate was checked for a precursor of Mo, Ru or Hf, on a native oxide, or for any precursor on a layer. These are calculated steps on ideal slabs, and no forecast of whether or where a film grows, even where the methods agree. A rule that we built on such steps called 22 of 50 published cases of selective deposition rightly (44%), where always saying “no selectivity” gets 25."], "members": [{"member": "AsH₃ [arsine]", "note": "AsH₃ → AsH₂* + H*, with the H going to the face's O, opening one of the face's Si–O bonds. ", "r²SCAN+rVV10": 0.66, "rev-vdW-DF2": 0.64, "optB88-vdW": 0.61, "HSE06-D3(BJ)": 0.59}, {"member": "BCl₃ [boron trichloride]", "note": "BCl₃ → BCl₂* + Cl*, opening one of the face's Si–O bonds.", "r²SCAN+rVV10": -0.31, "rev-vdW-DF2": -0.23, "optB88-vdW": -0.35, "HSE06-D3(BJ)": -0.32, "ωB97M-V": -0.33}, {"member": "B₂H₆ [diborane]", "note": "B₂H₆ → B₂H₅* + H*, in which further bonds part too, opening one of the face's Si–O bonds. Bonds other than its own changed too, and the energies include that.", "r²SCAN+rVV10": 0.17, "rev-vdW-DF2": 0.19, "optB88-vdW": 0.12, "HSE06-D3(BJ)": 0.15, "ωB97M-V": 0.3}, {"member": "GeCl₄ [germanium tetrachloride]", "note": "GeCl₄ → GeCl₃* + Cl*, opening one of the face's Si–O bonds. Another path is quicker, but mostly turns back (GeCl₄ → GeCl₃* + Cl*, opening one of the face's Si–O bonds).", "r²SCAN+rVV10": 0.04, "rev-vdW-DF2": 0.13, "optB88-vdW": -0.02, "HSE06-D3(BJ)": 0.0, "ωB97M-V": 0.08}, {"member": "GeH₄ [germane]", "note": "GeH₄ → GeH₃* + H*, opening one of the face's Si–O bonds.", "r²SCAN+rVV10": 0.27, "rev-vdW-DF2": 0.27, "optB88-vdW": 0.16, "HSE06-D3(BJ)": 0.2, "ωB97M-V": 0.32}, {"member": "Ge₂H₆ [digermane]", "note": "Ge₂H₆ → GeH₂(GeH₃)* + H*, opening one of the face's Si–O bonds.", "r²SCAN+rVV10": 0.07, "rev-vdW-DF2": 0.11, "optB88-vdW": -0.09, "HSE06-D3(BJ)": -0.03, "ωB97M-V": 0.07}, {"member": "Hf(MeCp)₂Me(OMe) [methoxo(methyl)bis(methylcyclopentadienyl)hafnium]", "note": "Hf(MeCp)₂Me(OMe) → Hf(MeCp)₂(OMe)* + Me*, opening one of the face's Si–O bonds. ", "r²SCAN+rVV10": -1.32, "rev-vdW-DF2": -1.03, "optB88-vdW": -1.31, "HSE06-D3(BJ)": -1.37, "ωB97M-V": -1.47}, {"member": "Hf(NEtMe)₄ [tetrakis(ethylmethylamido)hafnium]", "note": "Hf(NEtMe)₄ → Hf(NEtMe)₃* + NEtMe*, with further changes of bonds, opening one of the face's Si–O bonds. A path with no barrier was found. Its path starts from a shallow minimum 0.90 eV above the bound molecule in r²SCAN+rVV10, so a molecule that has settled needs at least that much. Bonds other than its own changed too, and the energies include that. "}, {"member": "HfCl₄ [hafnium tetrachloride]", "note": "HfCl₄ → HfCl₃* + Cl*, opening one of the face's Si–O bonds. One of its bonds parts where no saddle was located, so its saddle is that of another stage.", "r²SCAN+rVV10": -0.98, "rev-vdW-DF2": -0.6, "optB88-vdW": -0.86, "ωB97M-V": -1.07}, {"member": "Mo(CO)₆ [hexacarbonylmolybdenum]", "note": "Mo(CO)₆ → Mo(CO)₅* + CO.", "r²SCAN+rVV10": 0.64, "rev-vdW-DF2": 0.78, "optB88-vdW": 0.41, "HSE06-D3(BJ)": 0.53, "ωB97M-V": 0.58}, {"member": "Mo(PhEt)₂ [bis(ethylbenzene)molybdenum]", "note": "Mo(PhEt)₂ → Mo(PhEt)* + PhEt, with further changes of bonds. The total spin changes on its way, and that crossing wasn't calculated. Its saddle is very loose, or another motion's. Bonds other than its own changed too, and the energies include that. ", "r²SCAN+rVV10": 0.11, "rev-vdW-DF2": 0.24, "optB88-vdW": -0.29, "HSE06-D3(BJ)": 0.18}, {"member": "MoCl₅ [molybdenum pentachloride]", "note": "MoCl₅ → MoCl₄* + Cl*, opening one of the face's Si–O bonds. A path with no barrier was found."}, {"member": "MoOCl₄ [tetrachlorooxomolybdenum]", "note": "MoOCl₄ → MoOCl₃* + Cl*. A path with no barrier was found. Its path starts from a shallow minimum 0.24 eV above the bound molecule in r²SCAN+rVV10, so a molecule that has settled needs at least that much. D3's coefficients for Mo switch near these structures, by a step of about 0.08 eV for each such atom, so HSE06-D3(BJ)'s values are less sure."}, {"member": "PCl₃ [phosphorus trichloride]", "note": "PCl₃ → PCl₂* + Cl*, opening one of the face's Si–O bonds.", "r²SCAN+rVV10": -0.16, "rev-vdW-DF2": -0.03, "optB88-vdW": -0.15, "HSE06-D3(BJ)": -0.27, "ωB97M-V": -0.03}, {"member": "PH₂(tBu) [(tert-butyl)phosphine]", "note": "PH₂(tBu) → C₄H₁₀P* + H*, by P–H scission, with the H going to the face's O, opening one of the face's Si–O bonds.", "r²SCAN+rVV10": -0.3, "rev-vdW-DF2": -0.27, "optB88-vdW": -0.45, "HSE06-D3(BJ)": -0.39, "ωB97M-V": -0.1}, {"member": "PH₃ [phosphine]", "note": "PH₃ → PH₂* + H*, with the H going to the face's O, opening one of the face's Si–O bonds.", "r²SCAN+rVV10": 0.33, "rev-vdW-DF2": 0.32, "optB88-vdW": 0.25, "HSE06-D3(BJ)": 0.28, "ωB97M-V": 0.57}, {"member": "Ru(PhEt)(Et-chd) [(1-ethyl-1,4-cyclohexadiene)(ethylbenzene)ruthenium]", "note": "O–H* + Ru(PhEt)(Et-chd) → O–Ru(PhEt)(Et-chd·H)*. Another reaction is quicker, but mostly turns back (Ru(PhEt)(Et-chd) → Ru(PhEt)* + Et-chd). The lowest pose, at -1.14 eV in r²SCAN+rVV10, has one of the molecule's own bonds open. It isn't taken as the bound molecule, as a reaction's path opens such a bond on its way. That can be easy, and a molecule that settles in that pose is held more firmly, and may face higher barriers, than is given. ", "r²SCAN+rVV10": 0.13, "rev-vdW-DF2": 0.25, "optB88-vdW": -0.21, "HSE06-D3(BJ)": 0.12, "ωB97M-V": 0.05}, {"member": "Ru(tmm)(CO)₃ [tricarbonyl(trimethylenemethane)ruthenium]", "note": "O–H* + Ru(tmm)(CO)₃ → O–Ru(CO)₃(tmm·H)*. One of its bonds parts where no saddle was located, so its saddle is that of another stage. Its saddle is very loose, or another motion's.", "r²SCAN+rVV10": 0.21, "rev-vdW-DF2": 0.28, "optB88-vdW": -0.05, "HSE06-D3(BJ)": 0.2, "ωB97M-V": 0.39}, {"member": "RuCp₂ [bis(cyclopentadienyl)ruthenium]", "note": "RuCp₂ → Ru(C₅H₅)* + C₅H₅*, opening one of the face's Si–O bonds. Its top has no imaginary vibration among the atoms that were moved, so it's very flat, or needs more of the face to move.", "r²SCAN+rVV10": 0.23, "rev-vdW-DF2": 0.43, "optB88-vdW": 0.04, "HSE06-D3(BJ)": 0.35, "ωB97M-V": 0.41}, {"member": "RuO₄ [ruthenium tetroxide]", "note": "RuO₄ → RuO₄*, with its Ru=O added across a bond of the face's Si, which opens. A path with no barrier was found."}, {"member": "SiCl₄ [silicon tetrachloride]", "note": "SiCl₄ → SiCl₃* + Cl*, opening one of the face's Si–O bonds. ", "r²SCAN+rVV10": 0.09, "rev-vdW-DF2": 0.16, "optB88-vdW": 0.03, "HSE06-D3(BJ)": 0.03, "ωB97M-V": 0.08}, {"member": "SiHCl₃ [trichlorosilane]", "note": "SiHCl₃ → SiHCl₂* + Cl*, opening one of the face's Si–O bonds.", "r²SCAN+rVV10": -0.23, "rev-vdW-DF2": -0.18, "optB88-vdW": -0.29, "HSE06-D3(BJ)": -0.31, "ωB97M-V": -0.24}, {"member": "SiH₃Cl [chlorosilane]", "note": "SiH₃Cl → SiH₃* + Cl*, opening one of the face's Si–O bonds. Its top has no imaginary vibration among the atoms that were moved, so it's very flat, or needs more of the face to move. ", "r²SCAN+rVV10": -0.17, "rev-vdW-DF2": -0.11, "optB88-vdW": -0.2, "HSE06-D3(BJ)": -0.22, "ωB97M-V": -0.15}, {"member": "SiH₃Me [methylsilane]", "note": "SiH₃Me → SiH₂Me* + H*, opening one of the face's Si–O bonds.", "r²SCAN+rVV10": -0.18, "rev-vdW-DF2": -0.09, "optB88-vdW": -0.21, "HSE06-D3(BJ)": -0.23, "ωB97M-V": -0.12}, {"member": "SiH₄ [silane]", "note": "SiH₄ → SiH₃* + H*, opening one of the face's Si–O bonds.", "r²SCAN+rVV10": 0.04, "rev-vdW-DF2": 0.08, "optB88-vdW": 0.01, "HSE06-D3(BJ)": -0.03, "ωB97M-V": 0.1}, {"member": "Si₂H₆ [disilane]", "note": "Si₂H₆ → SiH₂(SiH₃)* + H*, opening one of the face's Si–O bonds. The search for poses also met a reacted state (Si₂H₆ → SiH₃* + SiH₃*) at about -1.9 eV in r²SCAN+rVV10, below the bound molecule and every product on the surface that is given. No path to it is given, so the molecule may be held more firmly than these values and rates suggest.", "r²SCAN+rVV10": -0.16, "rev-vdW-DF2": -0.07, "optB88-vdW": -0.23, "HSE06-D3(BJ)": -0.26, "ωB97M-V": -0.16}, {"member": "Si₃H₈ [trisilane]", "note": "Si₃H₈ → SiH(SiH₃)₂* + H*, opening one of the face's Si–O bonds.", "r²SCAN+rVV10": -0.12, "rev-vdW-DF2": -0.07, "optB88-vdW": -0.24, "HSE06-D3(BJ)": -0.25, "ωB97M-V": -0.12}, {"member": "SnCl₄ [tin tetrachloride]", "note": "SnCl₄ → SnCl₃* + Cl*, opening one of the face's Si–O bonds. Its top has no imaginary vibration among the atoms that were moved, so it's very flat, or needs more of the face to move.", "r²SCAN+rVV10": -0.28, "rev-vdW-DF2": -0.09, "optB88-vdW": -0.28, "HSE06-D3(BJ)": -0.33, "ωB97M-V": -0.3}]}, {"quantity": "the fastest reaction's barrier from the bound molecule, in eV", "methods_and_checks": ["Plane-wave PAW DFT on slabs in the DFT code. Learned potentials proposed the structures, r²SCAN+rVV10 converged them, and any other method is a single point on those. Energies have no zero-point terms. The fastest of the searched reactions is taken for each member, by transition-state theory at 250 °C and 10 Pa, so its sort can change along the series. No rate can exceed the gas's collisions with a site. A star marks what is bound to the surface, and an amorphous face is one small patch, whose sites may not be typical. A product can fall back until its by-product leaves, or until a further step uses it up, which is assumed to take a second. An H atom that splits off an arriving molecule on a metal is assumed not to return. This method's transition states missed our check against measurements: r²SCAN+rVV10 put 18 of 19, mostly of small molecules on silicon and metals, lower against the gas than experiments do, and was off by 0.38 eV on average (76% of their mean size, or 3.7 decades in a rate at 250 °C), and rev-vdW-DF2 by 0.30 eV (59%). A second check judged r²SCAN+rVV10's mean errors by pass marks that we fixed beforehand. Its measurements are mostly of small molecules, and its desorptions mostly of weakly bound ones, near 200 K. The 55 free-energy barriers to desorption from metals were 22% off, mostly too high, which passes, but is no better than guessing one value for all (rev-vdW-DF2 was 30% off, mostly too low, and misses). Without Au and Ag r²SCAN+rVV10's error is 32%, which would miss. The 31 on bare oxides and graphite were 18% off, which passes (rev-vdW-DF2 was 29% off, and misses). The 20 prefactors of desorption were 1.5 decades off, mostly too high, which only just passes, but is no better than guessing one value for all. The 16 free-energy barriers to a first reaction on metals were 26% off, mostly too low, which misses (rev-vdW-DF2 was 26% off, mostly too low, and misses). The 14 free-energy barriers to a layer's decomposition on metals were 51% off, mostly too high, which misses, and is no better than guessing one value for all (rev-vdW-DF2 was 50% off, and misses). The worst was four times too high, in a perfect layer that left its fragments no free site, and 3 more layers gave no value. The 10 chances that a precursor reacts at a collision were 4.2 decades off, too high in 8, which misses, and is no better than guessing one value for all (rev-vdW-DF2 was 4.0 decades off, too high in 8, and misses). About half of those references are our estimates from the dose that saturates a face, whereas the calculation is for its best site. The 12 chances that H₂ or CH₄ reacts at a collision with a metal were 1.6 decades off, too high in 12, which passes (rev-vdW-DF2 was 1.0 decades off, too high in 10, and passes). The 43 full layers' densities were 27% off, which misses. On metals the outcome was right for 42 of 43 molecules that react on heating, and 18 of 27 that leave whole, which misses. Another 5 of its slowest cases hadn't ended. No rate was checked for a precursor of Mo, Ru or Hf, on a native oxide, or for any precursor on a layer. These are calculated steps on ideal slabs, and no forecast of whether or where a film grows, even where the methods agree. A rule that we built on such steps called 22 of 50 published cases of selective deposition rightly (44%), where always saying “no selectivity” gets 25."], "members": [{"member": "AsH₃ [arsine]", "note": "AsH₃ → AsH₂* + H*, with the H going to the face's O, opening one of the face's Si–O bonds. ", "r²SCAN+rVV10": 1.07, "rev-vdW-DF2": 0.99, "optB88-vdW": 1.02, "HSE06-D3(BJ)": 1.1, "ωB97M-V": 1.23}, {"member": "BCl₃ [boron trichloride]", "note": "BCl₃ → BCl₂* + Cl*, opening one of the face's Si–O bonds.", "r²SCAN+rVV10": 0.29, "rev-vdW-DF2": 0.23, "optB88-vdW": 0.26, "HSE06-D3(BJ)": 0.34, "ωB97M-V": 0.34}, {"member": "B₂H₆ [diborane]", "note": "B₂H₆ → B₂H₅* + H*, in which further bonds part too, opening one of the face's Si–O bonds. Bonds other than its own changed too, and the energies include that.", "r²SCAN+rVV10": 0.56, "rev-vdW-DF2": 0.57, "optB88-vdW": 0.64, "HSE06-D3(BJ)": 0.6, "ωB97M-V": 0.71}, {"member": "GeCl₄ [germanium tetrachloride]", "note": "GeCl₄ → GeCl₃* + Cl*, opening one of the face's Si–O bonds. Another path is quicker, but mostly turns back (GeCl₄ → GeCl₃* + Cl*, opening one of the face's Si–O bonds).", "r²SCAN+rVV10": 0.61, "rev-vdW-DF2": 0.62, "optB88-vdW": 0.72, "HSE06-D3(BJ)": 0.72, "ωB97M-V": 0.7}, {"member": "GeH₄ [germane]", "note": "GeH₄ → GeH₃* + H*, opening one of the face's Si–O bonds.", "r²SCAN+rVV10": 0.57, "rev-vdW-DF2": 0.55, "optB88-vdW": 0.58, "HSE06-D3(BJ)": 0.61, "ωB97M-V": 0.67}, {"member": "Ge₂H₆ [digermane]", "note": "Ge₂H₆ → GeH₂(GeH₃)* + H*, opening one of the face's Si–O bonds.", "r²SCAN+rVV10": 0.59, "rev-vdW-DF2": 0.58, "optB88-vdW": 0.59, "HSE06-D3(BJ)": 0.66, "ωB97M-V": 0.67}, {"member": "Hf(MeCp)₂Me(OMe) [methoxo(methyl)bis(methylcyclopentadienyl)hafnium]", "note": "Hf(MeCp)₂Me(OMe) → Hf(MeCp)₂(OMe)* + Me*, opening one of the face's Si–O bonds. ", "r²SCAN+rVV10": 0.85, "rev-vdW-DF2": 0.8, "optB88-vdW": 0.95, "HSE06-D3(BJ)": 0.86, "ωB97M-V": 0.93}, {"member": "HfCl₄ [hafnium tetrachloride]", "note": "HfCl₄ → HfCl₃* + Cl*, opening one of the face's Si–O bonds. One of its bonds parts where no saddle was located, so its saddle is that of another stage.", "r²SCAN+rVV10": 0.24, "rev-vdW-DF2": 0.4, "optB88-vdW": 0.39, "HSE06-D3(BJ)": 0.26, "ωB97M-V": 0.23}, {"member": "Mo(CO)₆ [hexacarbonylmolybdenum]", "note": "Mo(CO)₆ → Mo(CO)₅* + CO.", "r²SCAN+rVV10": 1.31, "rev-vdW-DF2": 1.3, "optB88-vdW": 1.24, "HSE06-D3(BJ)": 1.3, "ωB97M-V": 1.28}, {"member": "Mo(PhEt)₂ [bis(ethylbenzene)molybdenum]", "note": "Mo(PhEt)₂ → Mo(PhEt)* + PhEt, with further changes of bonds. The total spin changes on its way, and that crossing wasn't calculated. Its saddle is very loose, or another motion's. Bonds other than its own changed too, and the energies include that. ", "r²SCAN+rVV10": 1.2, "rev-vdW-DF2": 1.2, "optB88-vdW": 1.08, "HSE06-D3(BJ)": 1.31}, {"member": "PCl₃ [phosphorus trichloride]", "note": "PCl₃ → PCl₂* + Cl*, opening one of the face's Si–O bonds.", "r²SCAN+rVV10": 0.43, "rev-vdW-DF2": 0.5, "optB88-vdW": 0.61, "HSE06-D3(BJ)": 0.45, "ωB97M-V": 0.64}, {"member": "PH₂(tBu) [(tert-butyl)phosphine]", "note": "PH₂(tBu) → C₄H₁₀P* + H*, by P–H scission, with the H going to the face's O, opening one of the face's Si–O bonds.", "r²SCAN+rVV10": 0.98, "rev-vdW-DF2": 0.91, "optB88-vdW": 0.9, "HSE06-D3(BJ)": 0.98, "ωB97M-V": 1.1}, {"member": "PH₃ [phosphine]", "note": "PH₃ → PH₂* + H*, with the H going to the face's O, opening one of the face's Si–O bonds.", "r²SCAN+rVV10": 0.98, "rev-vdW-DF2": 0.93, "optB88-vdW": 0.93, "HSE06-D3(BJ)": 1.0, "ωB97M-V": 1.13}, {"member": "Ru(PhEt)(Et-chd) [(1-ethyl-1,4-cyclohexadiene)(ethylbenzene)ruthenium]", "note": "O–H* + Ru(PhEt)(Et-chd) → O–Ru(PhEt)(Et-chd·H)*. Another reaction is quicker, but mostly turns back (Ru(PhEt)(Et-chd) → Ru(PhEt)* + Et-chd). The lowest pose, at -1.14 eV in r²SCAN+rVV10, has one of the molecule's own bonds open. It isn't taken as the bound molecule, as a reaction's path opens such a bond on its way. That can be easy, and a molecule that settles in that pose is held more firmly, and may face higher barriers, than is given. ", "r²SCAN+rVV10": 1.13, "rev-vdW-DF2": 1.11, "optB88-vdW": 1.02, "HSE06-D3(BJ)": 1.24, "ωB97M-V": 1.17}, {"member": "Ru(tmm)(CO)₃ [tricarbonyl(trimethylenemethane)ruthenium]", "note": "O–H* + Ru(tmm)(CO)₃ → O–Ru(CO)₃(tmm·H)*. One of its bonds parts where no saddle was located, so its saddle is that of another stage. Its saddle is very loose, or another motion's.", "rev-vdW-DF2": 0.83, "optB88-vdW": 0.84, "HSE06-D3(BJ)": 0.97, "ωB97M-V": 1.13}, {"member": "RuCp₂ [bis(cyclopentadienyl)ruthenium]", "note": "RuCp₂ → Ru(C₅H₅)* + C₅H₅*, opening one of the face's Si–O bonds. Its top has no imaginary vibration among the atoms that were moved, so it's very flat, or needs more of the face to move.", "r²SCAN+rVV10": 1.08, "rev-vdW-DF2": 1.17, "optB88-vdW": 0.98, "HSE06-D3(BJ)": 1.24, "ωB97M-V": 1.26}, {"member": "SiCl₄ [silicon tetrachloride]", "note": "SiCl₄ → SiCl₃* + Cl*, opening one of the face's Si–O bonds. ", "rev-vdW-DF2": 0.64, "optB88-vdW": 0.77, "HSE06-D3(BJ)": 0.74, "ωB97M-V": 0.7}, {"member": "SiHCl₃ [trichlorosilane]", "note": "SiHCl₃ → SiHCl₂* + Cl*, opening one of the face's Si–O bonds.", "r²SCAN+rVV10": 0.34, "rev-vdW-DF2": 0.33, "optB88-vdW": 0.44, "HSE06-D3(BJ)": 0.41, "ωB97M-V": 0.39}, {"member": "SiH₃Cl [chlorosilane]", "note": "SiH₃Cl → SiH₃* + Cl*, opening one of the face's Si–O bonds. Its top has no imaginary vibration among the atoms that were moved, so it's very flat, or needs more of the face to move. ", "r²SCAN+rVV10": 0.32, "rev-vdW-DF2": 0.31, "optB88-vdW": 0.36, "HSE06-D3(BJ)": 0.33, "ωB97M-V": 0.39}, {"member": "SiH₃Me [methylsilane]", "note": "SiH₃Me → SiH₂Me* + H*, opening one of the face's Si–O bonds.", "r²SCAN+rVV10": 0.23, "rev-vdW-DF2": 0.29, "optB88-vdW": 0.34, "HSE06-D3(BJ)": 0.3, "ωB97M-V": 0.34}, {"member": "SiH₄ [silane]", "note": "SiH₄ → SiH₃* + H*, opening one of the face's Si–O bonds.", "r²SCAN+rVV10": 0.34, "rev-vdW-DF2": 0.38, "optB88-vdW": 0.44, "HSE06-D3(BJ)": 0.38, "ωB97M-V": 0.44}, {"member": "Si₂H₆ [disilane]", "note": "Si₂H₆ → SiH₂(SiH₃)* + H*, opening one of the face's Si–O bonds. The search for poses also met a reacted state (Si₂H₆ → SiH₃* + SiH₃*) at about -1.9 eV in r²SCAN+rVV10, below the bound molecule and every product on the surface that is given. No path to it is given, so the molecule may be held more firmly than these values and rates suggest.", "r²SCAN+rVV10": 0.35, "rev-vdW-DF2": 0.4, "optB88-vdW": 0.45, "HSE06-D3(BJ)": 0.4, "ωB97M-V": 0.42}, {"member": "Si₃H₈ [trisilane]", "note": "Si₃H₈ → SiH(SiH₃)₂* + H*, opening one of the face's Si–O bonds.", "r²SCAN+rVV10": 0.46, "rev-vdW-DF2": 0.46, "optB88-vdW": 0.54, "HSE06-D3(BJ)": 0.5, "ωB97M-V": 0.55}, {"member": "SnCl₄ [tin tetrachloride]", "note": "SnCl₄ → SnCl₃* + Cl*, opening one of the face's Si–O bonds. Its top has no imaginary vibration among the atoms that were moved, so it's very flat, or needs more of the face to move.", "r²SCAN+rVV10": 0.61, "rev-vdW-DF2": 0.61, "optB88-vdW": 0.66, "HSE06-D3(BJ)": 0.63, "ωB97M-V": 0.6}]}, {"quantity": "the fastest reaction's effective free-energy barrier G at 250 °C and 10 Pa, in eV, such that its rate for a site is (kT/h) exp(−G/kT)", "methods_and_checks": ["Plane-wave PAW DFT on slabs in the DFT code. Learned potentials proposed the structures, r²SCAN+rVV10 converged them, and any other method is a single point on those. Energies have no zero-point terms. The fastest of the searched reactions is taken for each member, by transition-state theory at 250 °C and 10 Pa, so its sort can change along the series. No rate can exceed the gas's collisions with a site. A star marks what is bound to the surface, and an amorphous face is one small patch, whose sites may not be typical. A product can fall back until its by-product leaves, or until a further step uses it up, which is assumed to take a second. An H atom that splits off an arriving molecule on a metal is assumed not to return. This method's transition states missed our check against measurements: r²SCAN+rVV10 put 18 of 19, mostly of small molecules on silicon and metals, lower against the gas than experiments do, and was off by 0.38 eV on average (76% of their mean size, or 3.7 decades in a rate at 250 °C), and rev-vdW-DF2 by 0.30 eV (59%). A second check judged r²SCAN+rVV10's mean errors by pass marks that we fixed beforehand. Its measurements are mostly of small molecules, and its desorptions mostly of weakly bound ones, near 200 K. The 55 free-energy barriers to desorption from metals were 22% off, mostly too high, which passes, but is no better than guessing one value for all (rev-vdW-DF2 was 30% off, mostly too low, and misses). Without Au and Ag r²SCAN+rVV10's error is 32%, which would miss. The 31 on bare oxides and graphite were 18% off, which passes (rev-vdW-DF2 was 29% off, and misses). The 20 prefactors of desorption were 1.5 decades off, mostly too high, which only just passes, but is no better than guessing one value for all. The 16 free-energy barriers to a first reaction on metals were 26% off, mostly too low, which misses (rev-vdW-DF2 was 26% off, mostly too low, and misses). The 14 free-energy barriers to a layer's decomposition on metals were 51% off, mostly too high, which misses, and is no better than guessing one value for all (rev-vdW-DF2 was 50% off, and misses). The worst was four times too high, in a perfect layer that left its fragments no free site, and 3 more layers gave no value. The 10 chances that a precursor reacts at a collision were 4.2 decades off, too high in 8, which misses, and is no better than guessing one value for all (rev-vdW-DF2 was 4.0 decades off, too high in 8, and misses). About half of those references are our estimates from the dose that saturates a face, whereas the calculation is for its best site. The 12 chances that H₂ or CH₄ reacts at a collision with a metal were 1.6 decades off, too high in 12, which passes (rev-vdW-DF2 was 1.0 decades off, too high in 10, and passes). The 43 full layers' densities were 27% off, which misses. On metals the outcome was right for 42 of 43 molecules that react on heating, and 18 of 27 that leave whole, which misses. Another 5 of its slowest cases hadn't ended. No rate was checked for a precursor of Mo, Ru or Hf, on a native oxide, or for any precursor on a layer. These are calculated steps on ideal slabs, and no forecast of whether or where a film grows, even where the methods agree. A rule that we built on such steps called 22 of 50 published cases of selective deposition rightly (44%), where always saying “no selectivity” gets 25."], "members": [{"member": "AsH₃ [arsine]", "note": "AsH₃ → AsH₂* + H*, with the H going to the face's O, opening one of the face's Si–O bonds. In r²SCAN+rVV10 that rate is 10^-5.5 s⁻¹.", "r²SCAN+rVV10": 1.92, "rev-vdW-DF2": 1.9, "optB88-vdW": 1.87, "HSE06-D3(BJ)": 1.85, "ωB97M-V": 2.13}, {"member": "BCl₃ [boron trichloride]", "note": "BCl₃ → BCl₂* + Cl*, opening one of the face's Si–O bonds. In r²SCAN+rVV10 that rate is 10^2.8 s⁻¹.", "r²SCAN+rVV10": 1.06, "rev-vdW-DF2": 1.15, "optB88-vdW": 1.02, "HSE06-D3(BJ)": 1.04, "ωB97M-V": 1.04}, {"member": "B₂H₆ [diborane]", "note": "B₂H₆ → B₂H₅* + H*, in which further bonds part too, opening one of the face's Si–O bonds. Bonds other than its own changed too, and the energies include that. In r²SCAN+rVV10 that rate is 10^-1.1 s⁻¹.", "r²SCAN+rVV10": 1.47, "rev-vdW-DF2": 1.48, "optB88-vdW": 1.41, "HSE06-D3(BJ)": 1.44, "ωB97M-V": 1.59}, {"member": "GeCl₄ [germanium tetrachloride]", "note": "GeCl₄ → GeCl₃* + Cl*, opening one of the face's Si–O bonds. Another path is quicker, but mostly turns back (GeCl₄ → GeCl₃* + Cl*, opening one of the face's Si–O bonds). In r²SCAN+rVV10 that rate is 10^-1.6 s⁻¹.", "r²SCAN+rVV10": 1.52, "rev-vdW-DF2": 1.79, "optB88-vdW": 1.56, "HSE06-D3(BJ)": 1.46, "ωB97M-V": 1.54}, {"member": "GeH₄ [germane]", "note": "GeH₄ → GeH₃* + H*, opening one of the face's Si–O bonds. In r²SCAN+rVV10 that rate is 10^-3.1 s⁻¹. By r²SCAN+rVV10 at 250 °C its product mostly falls back, so its rate rests on the assumed further step, and would be higher if that is quicker.", "r²SCAN+rVV10": 1.67, "rev-vdW-DF2": 1.81, "optB88-vdW": 1.62, "HSE06-D3(BJ)": 1.61, "ωB97M-V": 1.67}, {"member": "Ge₂H₆ [digermane]", "note": "Ge₂H₆ → GeH₂(GeH₃)* + H*, opening one of the face's Si–O bonds. No value is given, since a reaction is crossed far faster than any lasts, so that the rate would rest on what happens next."}, {"member": "Hf(MeCp)₂Me(OMe) [methoxo(methyl)bis(methylcyclopentadienyl)hafnium]", "note": "Hf(MeCp)₂Me(OMe) → Hf(MeCp)₂(OMe)* + Me*, opening one of the face's Si–O bonds. In r²SCAN+rVV10 that rate is 10^4.0 s⁻¹.", "rev-vdW-DF2": 1.0, "optB88-vdW": 0.97}, {"member": "Hf(NEtMe)₄ [tetrakis(ethylmethylamido)hafnium]", "note": "Hf(NEtMe)₄ → Hf(NEtMe)₃* + NEtMe*, with further changes of bonds, opening one of the face's Si–O bonds. A path with no barrier was found. Its path starts from a shallow minimum 0.90 eV above the bound molecule in r²SCAN+rVV10, so a molecule that has settled needs at least that much. Bonds other than its own changed too, and the energies include that. In r²SCAN+rVV10 that rate is 10^4.1 s⁻¹. Even unreacted, the molecule stays bound for over a second.", "r²SCAN+rVV10": 0.93, "rev-vdW-DF2": 0.93, "optB88-vdW": 0.93, "HSE06-D3(BJ)": 0.93, "ωB97M-V": 0.93}, {"member": "HfCl₄ [hafnium tetrachloride]", "note": "HfCl₄ → HfCl₃* + Cl*, opening one of the face's Si–O bonds. One of its bonds parts where no saddle was located, so its saddle is that of another stage. In r²SCAN+rVV10 that rate is 10^4.1 s⁻¹.", "r²SCAN+rVV10": 0.93, "optB88-vdW": 0.93, "HSE06-D3(BJ)": 0.93, "ωB97M-V": 0.93}, {"member": "Mo(CO)₆ [hexacarbonylmolybdenum]", "note": "Mo(CO)₆ → Mo(CO)₅* + CO. In r²SCAN+rVV10 that rate is 10^-6.8 s⁻¹.", "r²SCAN+rVV10": 2.06, "rev-vdW-DF2": 2.2, "optB88-vdW": 1.83, "HSE06-D3(BJ)": 1.95, "ωB97M-V": 1.99}, {"member": "Mo(PhEt)₂ [bis(ethylbenzene)molybdenum]", "note": "Mo(PhEt)₂ → Mo(PhEt)* + PhEt, with further changes of bonds. The total spin changes on its way, and that crossing wasn't calculated. Its saddle is very loose, or another motion's. Bonds other than its own changed too, and the energies include that. In r²SCAN+rVV10 that rate is 10^-3.4 s⁻¹. ", "r²SCAN+rVV10": 1.71, "rev-vdW-DF2": 1.83, "optB88-vdW": 1.31, "HSE06-D3(BJ)": 1.78}, {"member": "MoCl₅ [molybdenum pentachloride]", "note": "MoCl₅ → MoCl₄* + Cl*, opening one of the face's Si–O bonds. A path with no barrier was found. In r²SCAN+rVV10 that rate is 10^4.1 s⁻¹."}, {"member": "MoOCl₄ [tetrachlorooxomolybdenum]", "note": "MoOCl₄ → MoOCl₃* + Cl*. A path with no barrier was found. Its path starts from a shallow minimum 0.24 eV above the bound molecule in r²SCAN+rVV10, so a molecule that has settled needs at least that much. In r²SCAN+rVV10 that rate is 10^4.2 s⁻¹. D3's coefficients for Mo switch near these structures, by a step of about 0.08 eV for each such atom, so HSE06-D3(BJ)'s values are less sure."}, {"member": "PCl₃ [phosphorus trichloride]", "note": "PCl₃ → PCl₂* + Cl*, opening one of the face's Si–O bonds. In r²SCAN+rVV10 that rate is 10^0.2 s⁻¹.", "r²SCAN+rVV10": 1.34, "rev-vdW-DF2": 1.5, "optB88-vdW": 1.36, "HSE06-D3(BJ)": 1.23, "ωB97M-V": 1.47}, {"member": "PH₂(tBu) [(tert-butyl)phosphine]", "note": "PH₂(tBu) → C₄H₁₀P* + H*, by P–H scission, with the H going to the face's O, opening one of the face's Si–O bonds. No value is given, since a reaction is crossed far faster than any lasts, so that the rate would rest on what happens next."}, {"member": "PH₃ [phosphine]", "note": "PH₃ → PH₂* + H*, with the H going to the face's O, opening one of the face's Si–O bonds. In r²SCAN+rVV10 that rate is 10^-2.7 s⁻¹.", "r²SCAN+rVV10": 1.64, "rev-vdW-DF2": 1.64, "optB88-vdW": 1.57, "HSE06-D3(BJ)": 1.59, "ωB97M-V": 1.88}, {"member": "Ru(PhEt)(Et-chd) [(1-ethyl-1,4-cyclohexadiene)(ethylbenzene)ruthenium]", "note": "O–H* + Ru(PhEt)(Et-chd) → O–Ru(PhEt)(Et-chd·H)*. Another reaction is quicker, but mostly turns back (Ru(PhEt)(Et-chd) → Ru(PhEt)* + Et-chd). No value is given, since a reaction is crossed far faster than any lasts, so that the rate would rest on what happens next. The lowest pose, at -1.14 eV in r²SCAN+rVV10, has one of the molecule's own bonds open. It isn't taken as the bound molecule, as a reaction's path opens such a bond on its way. That can be easy, and a molecule that settles in that pose is held more firmly, and may face higher barriers, than is given. "}, {"member": "Ru(tmm)(CO)₃ [tricarbonyl(trimethylenemethane)ruthenium]", "note": "O–H* + Ru(tmm)(CO)₃ → O–Ru(CO)₃(tmm·H)*. One of its bonds parts where no saddle was located, so its saddle is that of another stage. Its saddle is very loose, or another motion's. No value is given, since a reaction is crossed far faster than any lasts, so that the rate would rest on what happens next."}, {"member": "RuCp₂ [bis(cyclopentadienyl)ruthenium]", "note": "RuCp₂ → Ru(C₅H₅)* + C₅H₅*, opening one of the face's Si–O bonds. Its top has no imaginary vibration among the atoms that were moved, so it's very flat, or needs more of the face to move. No value is given, since a reaction is crossed far faster than any lasts, so that the rate would rest on what happens next."}, {"member": "RuO₄ [ruthenium tetroxide]", "note": "RuO₄ → RuO₄*, with its Ru=O added across a bond of the face's Si, which opens. A path with no barrier was found. No value is given, since a reaction is crossed far faster than any lasts, so that the rate would rest on what happens next."}, {"member": "SiCl₄ [silicon tetrachloride]", "note": "SiCl₄ → SiCl₃* + Cl*, opening one of the face's Si–O bonds. In r²SCAN+rVV10 that rate is 10^-1.7 s⁻¹.", "r²SCAN+rVV10": 1.53, "rev-vdW-DF2": 1.61, "optB88-vdW": 1.48, "HSE06-D3(BJ)": 1.47, "ωB97M-V": 1.52}, {"member": "SiHCl₃ [trichlorosilane]", "note": "SiHCl₃ → SiHCl₂* + Cl*, opening one of the face's Si–O bonds. No value is given, since a reaction is crossed far faster than any lasts, so that the rate would rest on what happens next."}, {"member": "SiH₃Cl [chlorosilane]", "note": "SiH₃Cl → SiH₃* + Cl*, opening one of the face's Si–O bonds. Its top has no imaginary vibration among the atoms that were moved, so it's very flat, or needs more of the face to move. No value is given, since a reaction is crossed far faster than any lasts, so that the rate would rest on what happens next."}, {"member": "SiH₃Me [methylsilane]", "note": "SiH₃Me → SiH₂Me* + H*, opening one of the face's Si–O bonds. In r²SCAN+rVV10 that rate is 10^0.7 s⁻¹.", "r²SCAN+rVV10": 1.28, "rev-vdW-DF2": 1.37, "optB88-vdW": 1.25, "HSE06-D3(BJ)": 1.23, "ωB97M-V": 1.34}, {"member": "SiH₄ [silane]", "note": "SiH₄ → SiH₃* + H*, opening one of the face's Si–O bonds. In r²SCAN+rVV10 that rate is 10^0.1 s⁻¹.", "r²SCAN+rVV10": 1.35, "rev-vdW-DF2": 1.39, "optB88-vdW": 1.32, "HSE06-D3(BJ)": 1.28, "ωB97M-V": 1.41}, {"member": "Si₂H₆ [disilane]", "note": "Si₂H₆ → SiH₂(SiH₃)* + H*, opening one of the face's Si–O bonds. In r²SCAN+rVV10 that rate is 10^-0.3 s⁻¹. The search for poses also met a reacted state (Si₂H₆ → SiH₃* + SiH₃*) at about -1.9 eV in r²SCAN+rVV10, below the bound molecule and every product on the surface that is given. No path to it is given, so the molecule may be held more firmly than these values and rates suggest.", "r²SCAN+rVV10": 1.38, "rev-vdW-DF2": 1.46, "optB88-vdW": 1.31, "ωB97M-V": 1.37}, {"member": "Si₃H₈ [trisilane]", "note": "Si₃H₈ → SiH(SiH₃)₂* + H*, opening one of the face's Si–O bonds. In r²SCAN+rVV10 that rate is 10^-1.2 s⁻¹.", "r²SCAN+rVV10": 1.48, "rev-vdW-DF2": 1.53, "optB88-vdW": 1.36, "HSE06-D3(BJ)": 1.34, "ωB97M-V": 1.48}, {"member": "SnCl₄ [tin tetrachloride]", "note": "SnCl₄ → SnCl₃* + Cl*, opening one of the face's Si–O bonds. Its top has no imaginary vibration among the atoms that were moved, so it's very flat, or needs more of the face to move. In r²SCAN+rVV10 that rate is 10^1.5 s⁻¹.", "r²SCAN+rVV10": 1.19, "rev-vdW-DF2": 1.38, "optB88-vdW": 1.19, "HSE06-D3(BJ)": 1.14, "ωB97M-V": 1.17}]}]}